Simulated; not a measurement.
{"formula": "K2LiGdCl6", "space_group": "Fm-3m", "property": "electric field gradients and quadrupole couplings", "method": {"name": "r²SCAN+rVV10", "program": "dft", "known_error": "In our tests on 74 crystals, none a known magnet or with a U, 83 quadrupole couplings lay typically 10% from the measured ones, but small ones can be far off, and in four salts with nearly degenerate d orbitals Fe's Mössbauer splittings were mostly 1.6 to 3 times too large."}, "notes": ["The gradients are for atoms at rest. Vzz is the tensor's principal value of largest size. A coupling is the size of eQVzz/h, for the isotope's tabulated quadrupole moment Q (Stone, IAEA, INDC(NDS)-0833, 2021).", "Spin–orbit coupling is left out, which can move the gradients at and beside Gd. In our tests it moved some heavy elements' by next to nothing, and Bi's in Bi₂Se₃ by over half.", "The gradients are those of the magnetic state, whose order, uneven filling of the orbitals or slight distortion can give a site a gradient or an asymmetry that the structure's symmetry forbids. Where it makes a site's atoms differ, the largest is given. An NQR line leaves out the hyperfine field of that order, which would split it.", "The remaining notes are on the crystal's structure and ground state.", "The gap of a halide in r²SCAN+rVV10 is typically 25 to 35% too narrow, by our tests.", "r²SCAN+rVV10 can choose the wrong magnetic order, or give one to a crystal that really has none."], "caution": "The crystal's structure or ground state is in some doubt; see the notes after the results.", "values": {"sites": {"K": {"Vzz_1e21_V_per_m2": 0.0}, "Li": {"Vzz_1e21_V_per_m2": 0.0}, "Gd": {"Vzz_1e21_V_per_m2": 0.0}, "Cl": {"Vzz_1e21_V_per_m2": 2.64, "asymmetry": 0.0, "Vzz_axis": "along ⟨100⟩ (along its bonds to Gd and Li)", "isotope": "35Cl", "quadrupole_coupling_size_MHz": 5.22, "highest_NQR_line_MHz": 2.61}}}, "structure": {"cell": {"a": 10.24}, "sites": [["K", "8c", 0.25, 0.25, 0.25], ["Li", "4a", 0, 0, 0], ["Gd", "4b", 0.5, 0.5, 0.5], ["Cl", "24e", 0.2432, 0, 0]], "relaxed_in": "r²SCAN+rVV10", "starting_structure": "a calculated one from the Alexandria database"}, "ground_state": {"method": "r²SCAN+rVV10", "program": "dft", "energy_above_hull_meV_per_atom": 62, "magnetic_order": "ferromagnetic", "kind_of_order_is_decided_in_this_method": false}, "notes_on_the_results": {"notes": ["Among the atoms of Cl, Vzz lies along 3 different directions.", "By Löwdin's projections, Cl's p orbital along the axis of Vzz holds 1.81 electrons, and the two across it 1.90 each on average. These counts move charge from anions to cations, so they compare only between sites with like neighbours, and to about 0.03 electron. In our tests an imbalance of under 0.2 electron followed the gradient poorly.", "The remaining notes are on the crystal's structure and ground state.", "The magnetic order is undecided, since the lowest states are too close to rank with confidence. The spins lie 7.2 Å or more apart and hardly couple, so they would be paramagnetic at all but the lowest temperatures."]}, "run_times": {"this_property": ["r²SCAN+rVV10 single point with electric field gradients (10 atoms, 6×6×6 k-mesh, spin-polarised): 59 s on 4 vCPUs (Intel Xeon).", "r²SCAN+rVV10 single point (10 atoms, 6×6×6 k-mesh, spin-polarised): 41 s on 4 vCPUs (Intel Xeon).", "Together these used 6.7 vCPU-minutes."]}}